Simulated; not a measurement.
{"material": "TaB on InP(001)", "family": "metallic compounds on III–V and II–VI semiconductors", "design": {"semiconductor": "InP", "face": "(001)", "contact": "TaB"}, "name": "TaB on InP(001)", "semiconductor": "InP", "semiconductor_face": "(001)", "contact": "TaB", "contact_structure": "relaxed from COD 2310099", "contact_space_group": "Cmcm", "spin": "none, so any magnetic order is left out", "terminating_element": null, "segregated_element": null, "method": "Periodic cells of alternating semiconductor and contact, each with two interfaces and its own orientation of the contact, which takes the strain. The learned potential PET-MAD chose each cell's endings and arrangement. Our DFT code then relaxed all but the semiconductor's middle in r²SCAN (PAW, 480 eV). A barrier joins r²SCAN's Fermi level to the bulk's HSE06 band edges through the electrostatic potential in that middle, with spin–orbit coupling in the valence edge. It and the interface energy are means of the cell's two interfaces. The interface energy is against the bulk semiconductor and the strained contact, whose strain energy is the learned potential's, at the chemical potentials given, which are in the middle of any range that is left free, and against the pure element for any added atoms. That with no reservoir has each cell at the potentials that favour it least, of those that the two crystals allow. A relaxation has settled once its forces are under 0.12 eV/Å and the next step promises under 0.03 eV, or once they are under 0.35 eV/Å and two steps have gained under 0.03 eV.", "check_against_measurements": {"summary": "This method failed its comparison with measurements on such contacts. Against 47 published barriers of cleanly laid contacts on III–V crystals, nearly all pure metals and two on an antimony-covered face, it was 0.30 eV off (root mean square), and 0.19 eV too low on average. The difference between two contacts on one crystal was 0.22 eV off, which is worse than the 0.17 eV of predicting none, though the difference between two semiconductors under one metal did beat that. These compounds, the ordered alloys and interface energies are unchecked. So these values are this method's, and aren't known to be a real contact's.", "properties": {}}, "notes": ["every interface is clean and at 0 K; the search lets the outer 3 to 4 Å of each crystal mix, which for a reactive metal can take up most or all of the contact, as that may be only 11 Å thick", "the search is short and can miss the lowest arrangement, and the barriers have no image lowering or band bending", "the k-mesh is shifted to leave out the zone's centre, so states at a band's very edge aren't sampled; a negative barrier means that the Fermi level lies in the band, and its size is rough", "VASP supplied the band edges' small steps from the k-mesh to the true extrema, and the spin–orbit shift"], "caution": "Some of these results are doubtful; see the notes after them.", "electron_barrier_eV": 0.47, "hole_barrier_eV": 0.86, "hse06_band_gap_eV": 1.34, "interface_energy_J_per_m2": 1.37, "interface_energy_with_no_reservoir_J_per_m2": 2.58, "values_are": "means over the cells", "cells_without_a_result": 0, "barrier_standard_error_eV": 0.08, "barrier_standard_error_is": "from the 0.14 eV by which such a contact's cells usually scatter", "chemical_potentials_against_the_elements_eV": {"In": -0.38, "P": -0.38, "Ta": -0.88, "B": -0.88}, "cells": [{"contact_face": "(110)", "contact_strains_percent": [0.5, -1.4], "area_angstrom2": 87.1, "formula": "B48In40P47Ta60", "electron_barrier_eV": 0.57, "hole_barrier_eV": 0.76, "interface_energy_J_per_m2": 1.4, "rough_electron_barriers_at_the_semiconductors_upper_and_lower_faces_from_the_field_in_its_middle_eV": [0.47, 0.67], "k_mesh": [4, 4, 1], "largest_force_eV_per_angstrom": 0.028, "relaxation_settled": true, "thickest_mixed_layer_angstrom": 0.0, "contact_atoms": 108, "contact_atoms_over_3.6_angstrom_from_the_semiconductors": 72, "structure_from_the_learned_potential": {"lattice_angstrom": [[4.174, 8.349, 0.0], [-8.349, 4.174, 0.0], [-3.282, -3.478, 39.726]], "species": ["Ta", "Ta", "Ta", "Ta", "Ta", "Ta", "B", "B", "B", "B", "B", "B", "B", "B", "B", "B", "B", "B", "Ta", "Ta", "Ta", "Ta", "Ta", "Ta", "Ta", "Ta", "Ta", "Ta", "Ta", "Ta", "P", "P", "P", "P", "P", "P", "In", "In", "In", "In", "In", "P", "P", "P", "P", "P", "In", "In", "In", "In", "In", "P", "P", "P", "P", "P", "In", "In", "In", "In", "In", "P", "P", "P", "P", "P", "In", "In", "In", "In", "In", "P", "P", "P", "P", "P", "In", "In", "In", "In", "In", "P", "P", "P", "P", "P", "In", "In", "In", "In", "In", "P", "P", "P", "P", "P", "In", "In", "In", "In", "In", "P", "P", "P", "P", "P", "In", "In", "In", "In", "In", "P", "P", "P", "P", "P", "P", "Ta", "Ta", "Ta", "Ta", "Ta", "Ta", "Ta", "Ta", "Ta", "Ta", "Ta", "Ta", "B", "B", "B", "B", "B", "B", "B", "B", "B", "B", "B", "B", "Ta", "Ta", "Ta", "Ta", "Ta", "Ta", "Ta", "Ta", "Ta", "Ta", "Ta", "Ta", "B", "B", "B", "B", "B", "B", "B", "B", "B", "B", "B", "B", "Ta", "Ta", "Ta", "Ta", "Ta", "Ta", "Ta", "Ta", "Ta", "Ta", "Ta", "Ta", "B", "B", "B", "B", "B", "B", "B", "B", "B", "B", "B", "B", "Ta", "Ta", "Ta", "Ta", "Ta", "Ta"], "cartesian_positions_angstrom": [[1.323, 7.906, -16.31], [-4.237, 10.685, -16.302], [-1.458, 9.3, -16.296], [-6.336, 6.508, -16.29], [-0.768, 3.729, -16.289], [-3.557, 5.111, -16.274], [-5.337, 8.507, -15.404], [0.232, 5.728, -15.404], [-2.559, 7.108, -15.384], [-1.844, 1.549, -15.381], [-7.423, 4.328, -15.367], [-4.627, 2.956, -15.362], [1.193, 4.184, -15.007], [3.282, 8.318, -15.001], [0.495, 9.741, -15.0], [-4.367, 6.956, -14.996], [-2.267, 11.113, -14.983], [-1.602, 5.579, -14.989], [-0.572, 7.591, -14.21], [-3.365, 8.968, -14.194], [2.211, 6.193, -14.194], [-2.637, 3.395, -14.187], [-5.478, 4.803, -14.175], [0.112, 1.996, -14.129], [1.824, 8.942, -13.281], [-5.804, 7.568, -13.271], [-0.255, 4.812, -13.266], [-3.692, 11.684, -13.24], [-3.06, 6.164, -13.156], [-0.885, 10.372, -13.131], [-1.955, 8.259, -12.312], [-4.05, 4.103, -12.239], [0.817, 6.859, -12.225], [-4.795, 9.656, -12.194], [-0.36, 0.983, -11.787], [0.517, 3.028, -11.769], [-2.76, 1.869, -10.598], [-5.538, 6.41, -10.516], [-2.132, 10.567, -10.478], [-2.218, 6.177, -10.343], [2.126, 6.233, -10.032], [-2.125, 3.982, -8.992], [-6.206, 4.324, -8.977], [-2.118, 8.384, -8.888], [2.047, 8.409, -8.766], [-6.209, 8.252, -8.747], [-0.066, 8.322, -7.335], [-4.165, 4.159, -7.422], [-4.122, 8.386, -7.294], [0.061, 0.091, -7.436], [-0.062, 4.093, -7.435], [-4.181, 2.09, -5.905], [-4.162, 6.241, -5.907], [-4.154, 10.52, -5.916], [0.001, 2.09, -5.88], [-0.023, 6.194, -5.93], [2.087, 6.262, -4.428], [-2.087, 2.087, -4.428], [-2.087, 6.262, -4.428], [-2.087, 10.436, -4.428], [-6.262, 6.262, -4.428], [2.087, 8.349, -2.952], [-2.087, 4.174, -2.952], [-2.087, 8.349, -2.952], [-6.262, 4.174, -2.952], [2.087, 4.174, -2.952], [-4.174, 8.349, -1.476], [0.0, 0.0, -1.476], [0.0, 4.174, -1.476], [0.0, 8.349, -1.476], [-4.174, 4.174, -1.476], [-4.174, 10.436, 0.0], [0.0, 2.087, 0.0], [0.0, 6.262, 0.0], [-4.174, 2.087, 0.0], [-4.174, 6.262, 0.0], [-2.087, 6.262, 1.476], [-2.087, 10.436, 1.476], [-6.262, 6.262, 1.476], [2.087, 6.262, 1.476], [-2.087, 2.087, 1.476], [-2.087, 8.349, 2.952], [-6.262, 4.174, 2.952], [2.087, 4.174, 2.952], [2.087, 8.349, 2.952], [-2.087, 4.174, 2.952], [0.0, 4.174, 4.428], [0.0, 8.349, 4.428], [-4.174, 4.174, 4.428], [-4.174, 8.349, 4.428], [0.0, 0.0, 4.428], [-0.007, 6.265, 5.919], [-4.209, 2.081, 5.881], [-4.127, 6.265, 5.875], [-4.172, 10.435, 5.926], [-0.002, 2.087, 5.931], [-6.19, 6.311, 7.337], [2.079, 6.272, 7.399], [-2.156, 2.049, 7.362], [-2.09, 6.255, 7.419], [-2.079, 10.412, 7.413], [-6.228, 4.217, 8.815], [-6.154, 8.373, 8.883], [-2.176, 4.132, 8.856], [2.01, 8.337, 8.914], [-2.046, 8.331, 8.933], [0.006, 3.585, 10.078], [0.004, 0.663, 10.183], [-4.051, 8.789, 10.509], [-4.247, 4.214, 10.459], [-0.042, 8.033, 10.621], [-0.709, 10.347, 12.286], [-2.846, 6.183, 12.3], [-3.584, 11.734, 12.317], [-5.632, 7.481, 12.355], [-0.018, 4.816, 12.332], [2.056, 8.986, 12.374], [-1.777, 8.249, 13.275], [-1.07, 2.689, 13.331], [-4.568, 9.619, 13.306], [-6.656, 5.458, 13.329], [0.977, 6.907, 13.309], [-3.871, 4.095, 13.342], [-2.138, 11.02, 14.241], [1.342, 4.069, 14.284], [-1.458, 5.448, 14.261], [0.639, 9.651, 14.302], [-4.226, 6.834, 14.302], [3.415, 8.228, 14.304], [2.347, 6.094, 15.059], [-3.218, 8.87, 15.06], [0.266, 1.912, 15.077], [-2.515, 3.309, 15.08], [-0.439, 7.484, 15.068], [-5.305, 4.699, 15.081], [0.529, 5.938, 15.463], [-2.247, 7.328, 15.461], [-7.122, 4.534, 15.475], [-1.551, 1.763, 15.481], [-4.345, 3.152, 15.48], [-5.032, 8.717, 15.474], [-1.261, 9.313, 16.382], [-0.56, 3.747, 16.388], [-6.129, 6.525, 16.391], [-4.039, 10.699, 16.386], [1.521, 7.915, 16.391], [-3.343, 5.134, 16.395], [-5.794, 3.723, 17.278], [-3.701, 7.901, 17.275], [-0.224, 0.942, 17.28], [1.862, 5.119, 17.274], [-3.008, 2.336, 17.282], [-0.922, 6.51, 17.273], [-2.698, 9.908, 18.193], [-4.786, 5.732, 18.196], [2.868, 7.123, 18.193], [0.781, 2.951, 18.195], [0.082, 8.517, 18.194], [-2.001, 4.343, 18.196], [-1.739, 8.348, 18.56], [-3.827, 4.174, 18.564], [-4.522, 9.739, 18.562], [-6.608, 5.564, 18.563], [1.042, 6.955, 18.563], [-1.042, 2.783, 18.562], [-2.817, 6.192, 19.457], [-0.732, 10.365, 19.459], [-5.599, 7.583, 19.457], [-3.514, 11.755, 19.459], [-0.033, 4.801, 19.457], [2.052, 8.972, 19.457], [-5.271, 4.764, 20.359], [-3.185, 8.938, 20.36], [0.296, 1.98, 20.357], [2.382, 6.153, 20.359], [-2.488, 3.373, 20.357], [-0.402, 7.546, 20.359], [-2.178, 10.95, 21.26], [-4.26, 6.782, 21.256], [3.39, 8.168, 21.256], [1.306, 3.998, 21.255], [0.606, 9.561, 21.256], [-1.476, 5.391, 21.253], [-1.217, 9.394, 21.628], [-3.302, 5.222, 21.619], [-4.0, 10.784, 21.628], [-6.083, 6.612, 21.621], [1.566, 8.001, 21.625], [-0.516, 3.83, 21.62], [-2.296, 7.231, 22.539], [-4.389, 3.056, 22.534], [-5.079, 8.62, 22.545], [-7.167, 4.445, 22.534], [0.49, 5.84, 22.544], [-1.602, 1.666, 22.529]]}, "structure_relaxed_in_r2scan": {"lattice_angstrom": [[4.174, 8.349, 0.0], [-8.349, 4.174, 0.0], [-3.284, -3.47, 39.751]], "species": ["Ta", "Ta", "Ta", "Ta", "Ta", "Ta", "B", "B", "B", "B", "B", "B", "B", "B", "B", "B", "B", "B", "Ta", "Ta", "Ta", "Ta", "Ta", "Ta", "Ta", "Ta", "Ta", "Ta", "Ta", "Ta", "P", "P", "P", "P", "P", "P", "In", "In", "In", "In", "In", "P", "P", "P", "P", "P", "In", "In", "In", "In", "In", "P", "P", "P", "P", "P", "In", "In", "In", "In", "In", "P", "P", "P", "P", "P", "In", "In", "In", "In", "In", "P", "P", "P", "P", "P", "In", "In", "In", "In", "In", "P", "P", "P", "P", "P", "In", "In", "In", "In", "In", "P", "P", "P", "P", "P", "In", "In", "In", "In", "In", "P", "P", "P", "P", "P", "In", "In", "In", "In", "In", "P", "P", "P", "P", "P", "P", "Ta", "Ta", "Ta", "Ta", "Ta", "Ta", "Ta", "Ta", "Ta", "Ta", "Ta", "Ta", "B", "B", "B", "B", "B", "B", "B", "B", "B", "B", "B", "B", "Ta", "Ta", "Ta", "Ta", "Ta", "Ta", "Ta", "Ta", "Ta", "Ta", "Ta", "Ta", "B", "B", "B", "B", "B", "B", "B", "B", "B", "B", "B", "B", "Ta", "Ta", "Ta", "Ta", "Ta", "Ta", "Ta", "Ta", "Ta", "Ta", "Ta", "Ta", "B", "B", "B", "B", "B", "B", "B", "B", "B", "B", "B", "B", "Ta", "Ta", "Ta", "Ta", "Ta", "Ta"], "cartesian_positions_angstrom": [[1.315, 7.894, -16.319], [-4.241, 10.67, -16.313], [-1.463, 9.291, -16.305], [-6.343, 6.496, -16.294], [-0.776, 3.715, -16.291], [-3.565, 5.1, -16.284], [-5.339, 8.498, -15.424], [0.221, 5.714, -15.422], [-2.562, 7.105, -15.398], [-1.85, 1.534, -15.371], [-7.438, 4.313, -15.359], [-4.629, 2.952, -15.373], [1.188, 4.184, -15.016], [3.281, 8.315, -15.015], [0.492, 9.74, -14.992], [-4.361, 6.957, -14.996], [-2.27, 11.113, -14.982], [-1.607, 5.584, -14.999], [-0.585, 7.595, -14.224], [-3.353, 8.968, -14.207], [2.206, 6.191, -14.221], [-2.634, 3.402, -14.18], [-5.477, 4.814, -14.177], [0.106, 1.994, -14.121], [1.804, 8.894, -13.27], [-5.791, 7.582, -13.262], [-0.26, 4.836, -13.25], [-3.707, 11.65, -13.216], [-3.052, 6.158, -13.13], [-0.884, 10.41, -13.101], [-1.951, 8.263, -12.293], [-4.056, 4.119, -12.238], [0.787, 6.852, -12.216], [-4.804, 9.614, -12.195], [-0.378, 0.96, -11.814], [0.529, 3.039, -11.786], [-2.79, 1.866, -10.596], [-5.527, 6.442, -10.498], [-2.028, 10.642, -10.444], [-2.269, 6.138, -10.314], [2.127, 6.246, -9.995], [-2.131, 3.94, -8.978], [-6.192, 4.381, -8.944], [-2.111, 8.397, -8.919], [2.057, 8.423, -8.77], [-6.218, 8.27, -8.737], [-0.074, 8.318, -7.344], [-4.154, 4.159, -7.408], [-4.102, 8.39, -7.305], [0.07, 0.087, -7.428], [-0.072, 4.101, -7.431], [-4.184, 2.084, -5.9], [-4.16, 6.248, -5.901], [-4.156, 10.515, -5.91], [0.0, 2.094, -5.876], [-0.023, 6.201, -5.924], [2.087, 6.262, -4.428], [-2.087, 2.087, -4.428], [-2.087, 6.262, -4.428], [-2.087, 10.436, -4.428], [-6.262, 6.262, -4.428], [2.087, 8.349, -2.952], [-2.087, 4.174, -2.952], [-2.087, 8.349, -2.952], [-6.262, 4.174, -2.952], [2.087, 4.174, -2.952], [-4.174, 8.349, -1.476], [0.0, 0.0, -1.476], [0.0, 4.174, -1.476], [0.0, 8.349, -1.476], [-4.174, 4.174, -1.476], [-4.174, 10.436, 0.0], [0.0, 2.087, 0.0], [0.0, 6.262, 0.0], [-4.174, 2.087, 0.0], [-4.174, 6.262, 0.0], [-2.087, 6.262, 1.476], [-2.087, 10.436, 1.476], [-6.262, 6.262, 1.476], [2.087, 6.262, 1.476], [-2.087, 2.087, 1.476], [-2.087, 8.349, 2.952], [-6.262, 4.174, 2.952], [2.087, 4.174, 2.952], [2.087, 8.349, 2.952], [-2.087, 4.174, 2.952], [0.0, 4.174, 4.428], [0.0, 8.349, 4.428], [-4.174, 4.174, 4.428], [-4.174, 8.349, 4.428], [0.0, 0.0, 4.428], [-0.003, 6.266, 5.918], [-4.201, 2.083, 5.878], [-4.12, 6.266, 5.874], [-4.167, 10.435, 5.921], [-0.002, 2.089, 5.937], [-6.18, 6.308, 7.332], [2.086, 6.286, 7.391], [-2.155, 2.048, 7.368], [-2.085, 6.266, 7.414], [-2.07, 10.416, 7.398], [-6.208, 4.215, 8.81], [-6.154, 8.374, 8.869], [-2.165, 4.141, 8.856], [2.014, 8.343, 8.929], [-2.045, 8.344, 8.925], [0.02, 3.564, 10.071], [0.03, 0.665, 10.16], [-4.072, 8.774, 10.463], [-4.23, 4.239, 10.431], [-0.045, 8.012, 10.588], [-0.704, 10.336, 12.286], [-2.855, 6.228, 12.284], [-3.58, 11.725, 12.298], [-5.63, 7.447, 12.34], [-0.009, 4.843, 12.308], [2.053, 9.022, 12.356], [-1.771, 8.248, 13.269], [-1.041, 2.685, 13.312], [-4.544, 9.593, 13.271], [-6.682, 5.442, 13.318], [0.949, 6.938, 13.286], [-3.906, 4.111, 13.308], [-2.149, 11.012, 14.247], [1.335, 4.053, 14.28], [-1.468, 5.446, 14.253], [0.631, 9.642, 14.316], [-4.236, 6.82, 14.317], [3.406, 8.225, 14.304], [2.342, 6.08, 15.054], [-3.228, 8.856, 15.078], [0.255, 1.898, 15.099], [-2.526, 3.303, 15.072], [-0.448, 7.47, 15.084], [-5.322, 4.679, 15.095], [0.523, 5.932, 15.464], [-2.255, 7.319, 15.476], [-7.135, 4.517, 15.495], [-1.558, 1.761, 15.488], [-4.356, 3.145, 15.488], [-5.039, 8.708, 15.482], [-1.263, 9.314, 16.383], [-0.563, 3.75, 16.377], [-6.135, 6.526, 16.389], [-4.048, 10.697, 16.38], [1.516, 7.916, 16.386], [-3.348, 5.133, 16.39], [-5.798, 3.72, 17.296], [-3.708, 7.895, 17.294], [-0.232, 0.94, 17.296], [1.856, 5.117, 17.288], [-3.012, 2.333, 17.294], [-0.926, 6.508, 17.282], [-2.706, 9.904, 18.194], [-4.792, 5.731, 18.197], [2.862, 7.122, 18.193], [0.774, 2.951, 18.195], [0.076, 8.516, 18.195], [-2.006, 4.342, 18.192], [-1.746, 8.342, 18.574], [-3.835, 4.17, 18.572], [-4.531, 9.733, 18.571], [-6.618, 5.56, 18.572], [1.034, 6.951, 18.57], [-1.047, 2.782, 18.569], [-2.82, 6.194, 19.47], [-0.736, 10.366, 19.476], [-5.604, 7.585, 19.472], [-3.52, 11.755, 19.476], [-0.037, 4.803, 19.474], [2.048, 8.975, 19.472], [-5.278, 4.761, 20.37], [-3.19, 8.934, 20.37], [0.289, 1.98, 20.365], [2.375, 6.15, 20.364], [-2.492, 3.371, 20.363], [-0.409, 7.541, 20.366], [-2.186, 10.947, 21.278], [-4.262, 6.789, 21.268], [3.384, 8.168, 21.271], [1.301, 4.002, 21.269], [0.6, 9.56, 21.269], [-1.48, 5.395, 21.267], [-1.225, 9.394, 21.653], [-3.307, 5.224, 21.641], [-4.005, 10.784, 21.651], [-6.089, 6.614, 21.641], [1.56, 8.002, 21.649], [-0.52, 3.832, 21.645], [-2.302, 7.232, 22.555], [-4.398, 3.057, 22.541], [-5.086, 8.621, 22.559], [-7.172, 4.444, 22.54], [0.484, 5.842, 22.565], [-1.608, 1.666, 22.537]]}}, {"contact_face": "(010)", "contact_strains_percent": [4.6, 0.7], "area_angstrom2": 87.1, "formula": "B49In40P47Ta64", "electron_barrier_eV": 0.36, "hole_barrier_eV": 0.98, "interface_energy_J_per_m2": 1.22, "rough_electron_barriers_at_the_semiconductors_upper_and_lower_faces_from_the_field_in_its_middle_eV": [0.42, 0.29], "k_mesh": [4, 4, 1], "largest_force_eV_per_angstrom": 0.081, "relaxation_settled": true, "thickest_mixed_layer_angstrom": 0.0, "contact_atoms": 113, "contact_atoms_over_3.6_angstrom_from_the_semiconductors": 84, "structure_from_the_learned_potential": {"lattice_angstrom": [[4.174, 8.349, 0.0], [-8.349, 4.174, 0.0], [-4.78, 0.485, 41.022]], "species": ["B", "B", "B", "B", "B", "B", "B", "B", "Ta", "Ta", "Ta", "Ta", "Ta", "Ta", "Ta", "Ta", "Ta", "Ta", "Ta", "Ta", "Ta", "Ta", "Ta", "Ta", "B", "P", "P", "P", "P", "P", "P", "In", "In", "In", "In", "In", "P", "P", "P", "P", "P", "In", "In", "In", "In", "In", "P", "P", "P", "P", "P", "In", "In", "In", "In", "In", "P", "P", "P", "P", "P", "In", "In", "In", "In", "In", "P", "P", "P", "P", "P", "In", "In", "In", "In", "In", "P", "P", "P", "P", "P", "In", "In", "In", "In", "In", "P", "P", "P", "P", "P", "In", "In", "In", "In", "In", "P", "P", "P", "P", "P", "In", "In", "In", "In", "In", "P", "P", "P", "P", "P", "P", "Ta", "Ta", "Ta", "Ta", "Ta", "Ta", "Ta", "Ta", "Ta", "Ta", "Ta", "Ta", "Ta", "Ta", "Ta", "Ta", "B", "B", "B", "B", "B", "B", "B", "B", "B", "B", "B", "B", "B", "B", "B", "B", "Ta", "Ta", "Ta", "Ta", "Ta", "Ta", "Ta", "Ta", "Ta", "Ta", "Ta", "Ta", "Ta", "Ta", "Ta", "Ta", "B", "B", "B", "B", "B", "B", "B", "B", "B", "B", "B", "B", "B", "B", "B", "B", "Ta", "Ta", "Ta", "Ta", "Ta", "Ta", "Ta", "Ta", "Ta", "Ta", "Ta", "Ta", "Ta", "Ta", "Ta", "Ta", "B", "B", "B", "B", "B", "B", "B", "B"], "cartesian_positions_angstrom": [[-1.77, 8.977, -15.726], [-2.819, 1.665, -15.72], [2.401, 6.884, -15.72], [-0.732, 5.842, -15.72], [-6.999, 3.749, -15.72], [-4.906, 7.932, -15.723], [0.302, 2.706, -15.722], [-3.861, 4.799, -15.715], [-5.948, 5.84, -15.103], [1.356, 4.794, -15.07], [-1.783, 3.757, -15.054], [-4.908, 2.717, -15.043], [0.307, 7.93, -15.034], [-0.731, 0.618, -15.03], [-3.855, 10.006, -15.026], [-2.818, 6.894, -15.023], [-1.759, 8.973, -13.284], [-4.923, 7.851, -13.266], [-0.743, 5.856, -13.252], [-6.966, 3.806, -13.243], [0.363, 2.66, -13.237], [-3.917, 4.879, -13.212], [2.413, 6.873, -13.17], [-2.802, 1.67, -13.172], [-5.96, 5.845, -12.801], [-1.761, 3.801, -12.439], [1.338, 4.758, -12.438], [0.264, 7.917, -12.332], [-4.886, 2.743, -12.32], [-0.693, 0.611, -12.3], [-3.842, 9.92, -12.263], [-2.547, 6.233, -10.654], [-5.631, 6.244, -10.515], [2.254, 6.389, -10.293], [-2.409, 2.003, -10.274], [-2.172, 10.435, -10.158], [-6.206, 8.331, -8.978], [-2.092, 8.23, -8.938], [-6.26, 4.274, -8.9], [-2.126, 4.204, -8.942], [2.084, 8.365, -8.702], [-0.059, 8.302, -7.329], [-4.15, 4.168, -7.378], [-4.178, 8.347, -7.398], [0.038, 0.052, -7.315], [0.003, 4.163, -7.503], [-4.189, 2.077, -5.915], [-4.175, 6.263, -5.916], [-4.159, 10.434, -5.923], [0.01, 2.148, -5.908], [-0.004, 6.199, -5.922], [2.087, 6.262, -4.428], [-2.087, 2.087, -4.428], [-2.087, 6.262, -4.428], [-2.087, 10.436, -4.428], [-6.262, 6.262, -4.428], [2.087, 8.349, -2.952], [-2.087, 4.174, -2.952], [-2.087, 8.349, -2.952], [-6.262, 4.174, -2.952], [2.087, 4.174, -2.952], [-4.174, 8.349, -1.476], [0.0, 0.0, -1.476], [0.0, 4.174, -1.476], [0.0, 8.349, -1.476], [-4.174, 4.174, -1.476], [-4.174, 10.436, 0.0], [0.0, 2.087, 0.0], [0.0, 6.262, 0.0], [-4.174, 2.087, 0.0], [-4.174, 6.262, 0.0], [-2.087, 6.262, 1.476], [-2.087, 10.436, 1.476], [-6.262, 6.262, 1.476], [2.087, 6.262, 1.476], [-2.087, 2.087, 1.476], [-2.087, 8.349, 2.952], [-6.262, 4.174, 2.952], [2.087, 4.174, 2.952], [2.087, 8.349, 2.952], [-2.087, 4.174, 2.952], [0.0, 4.174, 4.428], [0.0, 8.349, 4.428], [-4.174, 4.174, 4.428], [-4.174, 8.349, 4.428], [0.0, 0.0, 4.428], [0.057, 6.258, 5.907], [-4.159, 2.089, 5.934], [-4.224, 6.249, 5.899], [-4.15, 10.452, 5.906], [-0.057, 2.08, 5.921], [-6.33, 6.202, 7.38], [2.148, 6.312, 7.407], [-2.106, 2.089, 7.473], [-2.082, 6.197, 7.269], [-2.077, 10.534, 7.392], [-2.119, 8.336, 8.679], [2.097, 4.155, 8.799], [-2.228, 4.226, 8.907], [2.188, 8.351, 9.009], [-6.316, 4.186, 9.03], [-4.134, 7.66, 10.115], [-0.094, 8.203, 10.187], [-0.037, 4.395, 10.209], [-4.292, 4.628, 10.639], [-4.103, 12.422, 10.767], [0.208, 10.051, 12.258], [1.323, 6.843, 12.274], [-1.838, 5.803, 12.278], [-0.808, 2.614, 12.278], [-2.905, 9.052, 12.269], [-6.065, 7.815, 12.363], [-3.931, 6.831, 13.07], [0.231, 4.754, 13.122], [-0.813, 7.903, 13.115], [-2.891, 3.729, 13.165], [-1.874, 11.125, 13.162], [-7.082, 5.719, 13.185], [-5.0, 9.968, 13.188], [2.311, 8.925, 13.196], [-4.992, 4.76, 14.924], [-3.945, 12.059, 14.948], [-2.906, 8.936, 14.944], [0.222, 9.976, 14.95], [-1.866, 5.803, 14.953], [1.276, 6.846, 14.964], [-0.814, 2.663, 14.965], [-6.03, 7.875, 14.974], [-3.943, 6.846, 15.618], [-1.86, 11.02, 15.624], [-0.821, 7.891, 15.626], [-7.079, 5.796, 15.635], [-2.906, 3.715, 15.632], [-4.994, 9.97, 15.634], [0.226, 4.754, 15.639], [2.31, 8.931, 15.641], [0.743, 8.413, 16.725], [1.787, 5.274, 16.731], [-3.428, 10.495, 16.724], [-2.385, 7.37, 16.716], [-1.336, 4.237, 16.725], [-0.296, 1.1, 16.73], [-5.507, 6.315, 16.725], [-4.47, 3.197, 16.718], [-0.298, 6.326, 17.417], [0.75, 3.188, 17.421], [-4.467, 8.408, 17.417], [-3.426, 5.281, 17.413], [-2.384, 2.151, 17.416], [2.836, 7.364, 17.417], [-6.553, 4.234, 17.416], [-1.34, 9.457, 17.413], [0.748, 8.41, 19.226], [1.792, 5.279, 19.228], [-3.425, 10.497, 19.227], [-2.382, 7.367, 19.226], [-1.339, 4.237, 19.227], [-0.295, 1.104, 19.227], [-5.512, 6.323, 19.227], [-4.47, 3.192, 19.225], [-0.296, 6.324, 19.928], [0.748, 3.192, 19.929], [-4.47, 8.41, 19.929], [-3.427, 5.28, 19.926], [-2.383, 2.148, 19.926], [2.836, 7.366, 19.929], [-6.557, 4.235, 19.929], [-1.339, 9.454, 19.927], [1.27, 6.845, 21.004], [-6.036, 7.889, 21.004], [-2.905, 8.932, 21.004], [-1.861, 5.802, 21.003], [-0.818, 2.671, 21.001], [-3.948, 12.062, 21.004], [-4.992, 4.758, 21.002], [0.226, 9.976, 21.001], [0.228, 4.759, 21.704], [-7.077, 5.802, 21.704], [-3.947, 6.846, 21.704], [-2.904, 3.716, 21.701], [2.315, 8.932, 21.702], [-4.99, 9.976, 21.706], [-1.86, 11.02, 21.704], [-0.816, 7.889, 21.705], [1.27, 6.844, 23.519], [-6.032, 7.893, 23.52], [-2.903, 8.933, 23.518], [-1.856, 5.807, 23.514], [-0.81, 2.674, 23.507], [-3.945, 12.064, 23.514], [-4.996, 4.761, 23.513], [0.22, 9.972, 23.51], [0.227, 4.759, 24.212], [-7.08, 5.808, 24.21], [-3.947, 6.85, 24.207], [-2.909, 3.721, 24.181], [2.32, 8.924, 24.189], [-4.985, 9.979, 24.214], [-1.862, 11.016, 24.216], [-0.82, 7.887, 24.222]]}, "structure_relaxed_in_r2scan": {"lattice_angstrom": [[4.174, 8.349, 0.0], [-8.349, 4.174, 0.0], [-4.756, 0.409, 41.053]], "species": ["B", "B", "B", "B", "B", "B", "B", "B", "Ta", "Ta", "Ta", "Ta", "Ta", "Ta", "Ta", "Ta", "Ta", "Ta", "Ta", "Ta", "Ta", "Ta", "Ta", "Ta", "B", "P", "P", "P", "P", "P", "P", "In", "In", "In", "In", "In", "P", "P", "P", "P", "P", "In", "In", "In", "In", "In", "P", "P", "P", "P", "P", "In", "In", "In", "In", "In", "P", "P", "P", "P", "P", "In", "In", "In", "In", "In", "P", "P", "P", "P", "P", "In", "In", "In", "In", "In", "P", "P", "P", "P", "P", "In", "In", "In", "In", "In", "P", "P", "P", "P", "P", "In", "In", "In", "In", "In", "P", "P", "P", "P", "P", "In", "In", "In", "In", "In", "P", "P", "P", "P", "P", "P", "Ta", "Ta", "Ta", "Ta", "Ta", "Ta", "Ta", "Ta", "Ta", "Ta", "Ta", "Ta", "Ta", "Ta", "Ta", "Ta", "B", "B", "B", "B", "B", "B", "B", "B", "B", "B", "B", "B", "B", "B", "B", "B", "Ta", "Ta", "Ta", "Ta", "Ta", "Ta", "Ta", "Ta", "Ta", "Ta", "Ta", "Ta", "Ta", "Ta", "Ta", "Ta", "B", "B", "B", "B", "B", "B", "B", "B", "B", "B", "B", "B", "B", "B", "B", "B", "Ta", "Ta", "Ta", "Ta", "Ta", "Ta", "Ta", "Ta", "Ta", "Ta", "Ta", "Ta", "Ta", "Ta", "Ta", "Ta", "B", "B", "B", "B", "B", "B", "B", "B"], "cartesian_positions_angstrom": [[-1.82, 9.048, -15.716], [-2.87, 1.734, -15.708], [2.345, 6.949, -15.706], [-0.782, 5.909, -15.709], [-7.047, 3.816, -15.715], [-4.95, 8.003, -15.725], [0.252, 2.775, -15.711], [-3.906, 4.869, -15.708], [-5.995, 5.907, -15.102], [1.305, 4.859, -15.05], [-1.834, 3.83, -15.05], [-4.955, 2.789, -15.031], [0.258, 7.998, -15.034], [-0.779, 0.688, -15.022], [-3.91, 10.079, -15.025], [-2.869, 6.964, -15.017], [-1.798, 9.075, -13.281], [-5.001, 7.932, -13.29], [-0.78, 5.914, -13.23], [-7.023, 3.885, -13.248], [0.304, 2.725, -13.252], [-3.989, 4.916, -13.223], [2.352, 6.945, -13.159], [-2.854, 1.726, -13.166], [-6.019, 5.926, -12.797], [-1.835, 3.847, -12.447], [1.276, 4.831, -12.402], [0.198, 7.995, -12.321], [-4.933, 2.818, -12.312], [-0.758, 0.665, -12.267], [-3.878, 9.986, -12.276], [-2.297, 6.151, -10.603], [-5.391, 6.135, -10.514], [2.256, 6.384, -10.269], [-2.513, 1.957, -10.238], [-1.984, 10.325, -10.125], [-6.144, 8.254, -9.038], [-2.066, 8.158, -8.856], [-6.238, 4.219, -8.923], [-2.081, 4.136, -8.913], [2.097, 8.335, -8.662], [-0.032, 8.267, -7.285], [-4.132, 4.143, -7.386], [-4.177, 8.33, -7.396], [0.072, 0.028, -7.325], [0.07, 4.108, -7.526], [-4.184, 2.063, -5.896], [-4.176, 6.242, -5.91], [-4.159, 10.42, -5.913], [0.019, 2.119, -5.903], [0.007, 6.146, -5.913], [2.087, 6.262, -4.428], [-2.087, 2.087, -4.428], [-2.087, 6.262, -4.428], [-2.087, 10.436, -4.428], [-6.262, 6.262, -4.428], [2.087, 8.349, -2.952], [-2.087, 4.174, -2.952], [-2.087, 8.349, -2.952], [-6.262, 4.174, -2.952], [2.087, 4.174, -2.952], [-4.174, 8.349, -1.476], [0.0, 0.0, -1.476], [0.0, 4.174, -1.476], [0.0, 8.349, -1.476], [-4.174, 4.174, -1.476], [-4.174, 10.436, 0.0], [0.0, 2.087, 0.0], [0.0, 6.262, 0.0], [-4.174, 2.087, 0.0], [-4.174, 6.262, 0.0], [-2.087, 6.262, 1.476], [-2.087, 10.436, 1.476], [-6.262, 6.262, 1.476], [2.087, 6.262, 1.476], [-2.087, 2.087, 1.476], [-2.087, 8.349, 2.952], [-6.262, 4.174, 2.952], [2.087, 4.174, 2.952], [2.087, 8.349, 2.952], [-2.087, 4.174, 2.952], [0.0, 4.174, 4.428], [0.0, 8.349, 4.428], [-4.174, 4.174, 4.428], [-4.174, 8.349, 4.428], [0.0, 0.0, 4.428], [0.111, 6.265, 5.898], [-4.099, 2.082, 5.909], [-4.177, 6.257, 5.874], [-4.134, 10.456, 5.892], [-0.027, 2.085, 5.911], [-6.279, 6.242, 7.346], [2.195, 6.337, 7.441], [-2.059, 2.068, 7.489], [-2.031, 6.214, 7.251], [-2.028, 10.514, 7.331], [-2.073, 8.346, 8.659], [2.164, 4.172, 8.812], [-2.13, 4.232, 8.862], [2.267, 8.364, 9.073], [-6.172, 4.191, 8.892], [-4.071, 7.624, 10.1], [-0.068, 8.223, 10.205], [0.027, 4.433, 10.221], [-4.165, 4.601, 10.546], [-3.85, 12.582, 10.697], [0.139, 10.085, 12.268], [1.3, 6.846, 12.277], [-1.844, 5.82, 12.248], [-0.861, 2.601, 12.296], [-2.959, 9.042, 12.289], [-6.102, 7.735, 12.356], [-3.952, 6.808, 13.073], [0.192, 4.732, 13.112], [-0.842, 7.916, 13.103], [-2.91, 3.743, 13.149], [-1.957, 11.132, 13.185], [-7.146, 5.668, 13.198], [-5.076, 9.9, 13.228], [2.219, 8.95, 13.244], [-5.036, 4.745, 14.949], [-4.008, 12.044, 14.97], [-2.945, 8.934, 14.945], [0.182, 9.976, 14.956], [-1.894, 5.806, 14.948], [1.238, 6.836, 14.972], [-0.852, 2.656, 14.968], [-6.066, 7.861, 14.978], [-3.975, 6.839, 15.618], [-1.912, 11.012, 15.627], [-0.858, 7.887, 15.614], [-7.124, 5.783, 15.642], [-2.939, 3.712, 15.631], [-5.042, 9.949, 15.648], [0.189, 4.743, 15.63], [2.255, 8.924, 15.66], [0.715, 8.41, 16.734], [1.756, 5.269, 16.744], [-3.459, 10.483, 16.744], [-2.412, 7.364, 16.726], [-1.362, 4.237, 16.732], [-0.329, 1.1, 16.756], [-5.54, 6.312, 16.747], [-4.496, 3.189, 16.745], [-0.33, 6.318, 17.439], [0.718, 3.182, 17.448], [-4.497, 8.397, 17.442], [-3.453, 5.278, 17.434], [-2.415, 2.149, 17.442], [2.801, 7.358, 17.449], [-6.587, 4.227, 17.444], [-1.373, 9.451, 17.436], [0.72, 8.402, 19.236], [1.763, 5.274, 19.238], [-3.451, 10.488, 19.236], [-2.407, 7.359, 19.236], [-1.366, 4.236, 19.237], [-0.322, 1.102, 19.237], [-5.541, 6.316, 19.238], [-4.498, 3.187, 19.235], [-0.321, 6.318, 19.948], [0.721, 3.188, 19.942], [-4.495, 8.403, 19.945], [-3.452, 5.274, 19.943], [-2.409, 2.144, 19.943], [2.809, 7.36, 19.946], [-6.584, 4.229, 19.943], [-1.365, 9.449, 19.942], [1.246, 6.838, 21.028], [-6.059, 7.884, 21.032], [-2.926, 8.928, 21.024], [-1.884, 5.798, 21.027], [-0.842, 2.667, 21.028], [-3.97, 12.059, 21.03], [-5.018, 4.753, 21.029], [0.204, 9.972, 21.024], [0.202, 4.756, 21.738], [-7.102, 5.795, 21.737], [-3.973, 6.842, 21.736], [-2.93, 3.711, 21.732], [2.29, 8.927, 21.731], [-5.015, 9.969, 21.738], [-1.886, 11.013, 21.738], [-0.843, 7.884, 21.737], [1.245, 6.837, 23.536], [-6.055, 7.888, 23.536], [-2.923, 8.924, 23.534], [-1.881, 5.802, 23.532], [-0.838, 2.668, 23.528], [-3.965, 12.059, 23.528], [-5.019, 4.759, 23.527], [0.197, 9.965, 23.528], [0.2, 4.761, 24.238], [-7.104, 5.802, 24.227], [-3.966, 6.844, 24.238], [-2.937, 3.72, 24.206], [2.298, 8.912, 24.212], [-5.007, 9.972, 24.242], [-1.884, 11.01, 24.24], [-0.845, 7.883, 24.246]]}}, {"contact_face": "(001)", "contact_strains_percent": [1.9, -3.9], "area_angstrom2": 69.7, "formula": "B38In32P38Ta45", "electron_barrier_eV": 0.49, "hole_barrier_eV": 0.85, "interface_energy_J_per_m2": 1.48, "rough_electron_barriers_at_the_semiconductors_upper_and_lower_faces_from_the_field_in_its_middle_eV": [0.57, 0.41], "k_mesh": [4, 4, 1], "largest_force_eV_per_angstrom": 0.155, "relaxation_settled": true, "thickest_mixed_layer_angstrom": 0.0, "contact_atoms": 83, "contact_atoms_over_3.6_angstrom_from_the_semiconductors": 46, "structure_from_the_learned_potential": {"lattice_angstrom": [[-8.349, 0.0, 0.0], [-4.174, -8.349, 0.0], [-1.473, 3.5, 39.029]], "species": ["Ta", "Ta", "Ta", "B", "Ta", "Ta", "B", "B", "B", "B", "B", "Ta", "B", "B", "B", "Ta", "B", "Ta", "Ta", "Ta", "B", "Ta", "Ta", "Ta", "Ta", "Ta", "P", "P", "P", "P", "P", "In", "In", "In", "In", "P", "P", "P", "P", "In", "In", "In", "In", "P", "P", "P", "P", "In", "In", "In", "In", "P", "P", "P", "P", "In", "In", "In", "In", "P", "P", "P", "P", "In", "In", "In", "In", "P", "P", "P", "P", "In", "In", "In", "In", "P", "P", "P", "P", "In", "In", "In", "In", "P", "P", "P", "P", "In", "In", "In", "In", "P", "P", "P", "P", "P", "Ta", "Ta", "Ta", "Ta", "Ta", "B", "B", "B", "Ta", "Ta", "Ta", "B", "B", "B", "Ta", "B", "Ta", "B", "B", "B", "B", "B", "Ta", "Ta", "Ta", "Ta", "Ta", "Ta", "Ta", "Ta", "Ta", "Ta", "B", "B", "B", "B", "B", "Ta", "Ta", "Ta", "Ta", "Ta", "B", "B", "B", "B", "B", "Ta", "Ta", "Ta", "Ta", "Ta", "B", "B", "B", "B", "B"], "cartesian_positions_angstrom": [[-2.468, -3.28, -16.378], [-6.652, -8.291, -16.375], [-6.65, -4.956, -16.369], [-4.908, -3.288, -16.384], [-10.823, -6.632, -16.365], [-6.643, -1.615, -16.356], [-4.92, -6.63, -16.366], [-9.087, -4.946, -16.363], [-9.086, -1.609, -16.36], [-9.092, -8.298, -16.351], [-10.154, -4.945, -14.841], [-4.208, -4.965, -14.83], [-1.806, -1.603, -14.819], [-5.942, -3.304, -14.81], [-10.14, -8.29, -14.806], [-8.383, -6.628, -14.797], [-5.985, -6.616, -14.8], [-4.236, -8.294, -14.788], [-8.394, -3.258, -14.783], [-4.199, -1.63, -14.769], [-4.882, -3.282, -13.333], [-2.444, -3.227, -13.197], [-6.577, -1.662, -13.166], [-6.562, -4.923, -13.165], [-6.49, -8.286, -13.159], [-10.867, -6.616, -13.16], [-9.034, -5.047, -12.988], [-8.953, -8.28, -12.887], [-12.496, -8.323, -12.264], [-4.203, -4.795, -12.22], [-8.309, -3.099, -12.11], [-6.403, -6.336, -10.571], [-2.285, -2.0, -10.525], [-6.136, -2.049, -10.352], [-10.507, -6.333, -10.322], [-6.251, -8.331, -8.913], [-6.257, -4.241, -8.95], [-2.103, -4.126, -8.941], [-6.23, -0.015, -8.748], [-0.013, -0.006, -7.352], [-4.125, 0.008, -7.326], [-8.355, -4.164, -7.448], [-4.182, -4.193, -7.425], [-4.178, -6.255, -5.904], [-8.342, -6.228, -5.908], [-8.353, -2.106, -5.912], [-4.168, -2.114, -5.91], [-6.262, -2.087, -4.428], [-2.087, -2.087, -4.428], [-6.262, -6.262, -4.428], [-10.436, -6.262, -4.428], [-10.436, -8.349, -2.952], [-6.262, -8.349, -2.952], [-6.262, -4.174, -2.952], [-2.087, -4.174, -2.952], [-4.174, -4.174, -1.476], [-8.349, -4.174, -1.476], [0.0, 0.0, -1.476], [-4.174, 0.0, -1.476], [-4.174, -2.087, 0.0], [-8.349, -2.087, 0.0], [-4.174, -6.262, 0.0], [-8.349, -6.262, 0.0], [-10.436, -6.262, 1.476], [-6.262, -6.262, 1.476], [-6.262, -2.087, 1.476], [-2.087, -2.087, 1.476], [-2.087, -4.174, 2.952], [-6.262, -4.174, 2.952], [-10.436, -8.349, 2.952], [-6.262, -8.349, 2.952], [-4.174, 0.0, 4.428], [0.0, 0.0, 4.428], [-4.174, -4.174, 4.428], [-8.349, -4.174, 4.428], [-8.358, -6.26, 5.894], [-4.169, -6.251, 5.913], [-4.174, -2.088, 5.903], [-8.346, -2.102, 5.917], [-2.098, -2.128, 7.39], [-6.249, -2.108, 7.4], [-10.422, -6.232, 7.4], [-6.281, -6.215, 7.364], [-6.181, -8.339, 8.8], [-10.485, -8.346, 8.838], [-6.279, -4.179, 8.918], [-2.137, -4.173, 8.941], [-4.144, -0.03, 10.191], [-8.387, -3.95, 10.427], [-4.246, -4.718, 10.47], [-4.209, -8.2, 10.476], [-9.82, -6.718, 11.985], [-5.759, -1.72, 12.067], [-2.128, -1.488, 12.791], [-6.326, -6.497, 12.799], [-10.536, -4.62, 12.939], [-3.861, -6.508, 12.98], [-8.055, -1.488, 13.052], [-8.158, -8.211, 13.126], [-8.118, -4.798, 13.148], [-4.028, -3.098, 13.177], [-10.56, -8.166, 13.232], [-6.423, -3.158, 13.288], [-11.632, -8.145, 14.687], [-5.695, -4.795, 14.71], [-5.698, -8.148, 14.709], [-9.866, -6.473, 14.734], [-7.455, -3.11, 14.747], [-3.293, -4.805, 14.754], [-7.447, -6.487, 14.755], [-9.864, -3.105, 14.771], [-3.278, -1.47, 14.787], [-5.697, -1.445, 14.772], [-6.391, -6.473, 16.291], [-2.223, -1.45, 16.312], [-10.57, -4.798, 16.313], [-10.566, -8.131, 16.328], [-6.395, -3.134, 16.335], [-3.948, -6.473, 16.291], [-8.122, -8.135, 16.314], [-8.121, -4.804, 16.311], [-8.122, -1.45, 16.309], [-3.951, -3.13, 16.326], [-9.88, -6.464, 17.904], [-5.703, -4.804, 17.898], [-9.878, -3.126, 17.904], [-5.705, -1.456, 17.912], [-5.703, -8.134, 17.894], [-7.432, -6.468, 17.901], [-3.259, -4.801, 17.903], [-7.433, -3.128, 17.905], [-3.257, -1.456, 17.911], [-11.608, -8.133, 17.903], [-3.948, -6.465, 19.487], [-8.123, -4.798, 19.484], [-3.948, -3.129, 19.489], [-8.123, -1.454, 19.486], [-8.121, -8.134, 19.485], [-6.392, -6.467, 19.483], [-10.567, -4.796, 19.49], [-6.395, -3.13, 19.487], [-2.218, -1.454, 19.488], [-10.567, -8.133, 19.488], [-9.877, -6.462, 21.074], [-5.704, -4.797, 21.075], [-9.88, -3.126, 21.074], [-5.703, -1.459, 21.067], [-5.701, -8.13, 21.072], [-7.43, -6.464, 21.063], [-3.259, -4.798, 21.077], [-7.432, -3.124, 21.066], [-3.256, -1.457, 21.07], [-11.604, -8.134, 21.07]]}, "structure_relaxed_in_r2scan": {"lattice_angstrom": [[-8.349, 0.0, 0.0], [-4.174, -8.349, 0.0], [-1.461, 3.491, 38.98]], "species": ["Ta", "Ta", "Ta", "B", "Ta", "Ta", "B", "B", "B", "B", "B", "Ta", "B", "B", "B", "Ta", "B", "Ta", "Ta", "Ta", "B", "Ta", "Ta", "Ta", "Ta", "Ta", "P", "P", "P", "P", "P", "In", "In", "In", "In", "P", "P", "P", "P", "In", "In", "In", "In", "P", "P", "P", "P", "In", "In", "In", "In", "P", "P", "P", "P", "In", "In", "In", "In", "P", "P", "P", "P", "In", "In", "In", "In", "P", "P", "P", "P", "In", "In", "In", "In", "P", "P", "P", "P", "In", "In", "In", "In", "P", "P", "P", "P", "In", "In", "In", "In", "P", "P", "P", "P", "P", "Ta", "Ta", "Ta", "Ta", "Ta", "B", "B", "B", "Ta", "Ta", "Ta", "B", "B", "B", "Ta", "B", "Ta", "B", "B", "B", "B", "B", "Ta", "Ta", "Ta", "Ta", "Ta", "Ta", "Ta", "Ta", "Ta", "Ta", "B", "B", "B", "B", "B", "Ta", "Ta", "Ta", "Ta", "Ta", "B", "B", "B", "B", "B", "Ta", "Ta", "Ta", "Ta", "Ta", "B", "B", "B", "B", "B"], "cartesian_positions_angstrom": [[-2.492, -3.281, -16.346], [-6.672, -8.297, -16.343], [-6.669, -4.962, -16.344], [-4.93, -3.29, -16.356], [-10.845, -6.63, -16.328], [-6.666, -1.62, -16.318], [-4.937, -6.631, -16.328], [-9.103, -4.95, -16.334], [-9.109, -1.617, -16.32], [-9.11, -8.298, -16.324], [-10.172, -4.942, -14.815], [-4.218, -4.977, -14.789], [-1.834, -1.602, -14.77], [-5.959, -3.305, -14.776], [-10.169, -8.292, -14.769], [-8.396, -6.623, -14.747], [-6.01, -6.626, -14.75], [-4.247, -8.301, -14.764], [-8.406, -3.272, -14.752], [-4.213, -1.638, -14.732], [-4.893, -3.268, -13.278], [-2.45, -3.257, -13.185], [-6.594, -1.669, -13.129], [-6.564, -4.945, -13.165], [-6.513, -8.303, -13.137], [-10.859, -6.591, -13.121], [-8.98, -5.1, -12.818], [-8.953, -8.293, -12.874], [-12.504, -8.327, -12.246], [-4.215, -4.814, -12.205], [-8.426, -3.056, -12.174], [-6.38, -6.364, -10.575], [-2.348, -1.97, -10.536], [-6.1, -2.029, -10.352], [-10.47, -6.347, -10.286], [-6.244, -8.336, -8.9], [-6.26, -4.24, -8.971], [-2.098, -4.11, -8.955], [-6.227, -0.02, -8.727], [-0.007, -0.003, -7.343], [-4.117, 0.017, -7.319], [-8.346, -4.157, -7.46], [-4.179, -4.192, -7.442], [-4.178, -6.244, -5.908], [-8.342, -6.218, -5.908], [-8.353, -2.11, -5.912], [-4.168, -2.114, -5.915], [-6.262, -2.087, -4.428], [-2.087, -2.087, -4.428], [-6.262, -6.262, -4.428], [-10.436, -6.262, -4.428], [-10.436, -8.349, -2.952], [-6.262, -8.349, -2.952], [-6.262, -4.174, -2.952], [-2.087, -4.174, -2.952], [-4.174, -4.174, -1.476], [-8.349, -4.174, -1.476], [0.0, 0.0, -1.476], [-4.174, 0.0, -1.476], [-4.174, -2.087, 0.0], [-8.349, -2.087, 0.0], [-4.174, -6.262, 0.0], [-8.349, -6.262, 0.0], [-10.436, -6.262, 1.476], [-6.262, -6.262, 1.476], [-6.262, -2.087, 1.476], [-2.087, -2.087, 1.476], [-2.087, -4.174, 2.952], [-6.262, -4.174, 2.952], [-10.436, -8.349, 2.952], [-6.262, -8.349, 2.952], [-4.174, 0.0, 4.428], [0.0, 0.0, 4.428], [-4.174, -4.174, 4.428], [-8.349, -4.174, 4.428], [-8.37, -6.256, 5.899], [-4.169, -6.246, 5.918], [-4.182, -2.086, 5.903], [-8.354, -2.103, 5.92], [-2.107, -2.143, 7.395], [-6.255, -2.105, 7.398], [-10.429, -6.208, 7.422], [-6.286, -6.208, 7.365], [-6.175, -8.34, 8.794], [-10.501, -8.341, 8.839], [-6.286, -4.171, 8.929], [-2.152, -4.158, 8.98], [-4.13, 0.036, 10.143], [-8.377, -3.86, 10.449], [-4.269, -4.694, 10.477], [-4.202, -8.175, 10.47], [-9.66, -6.605, 11.894], [-5.691, -1.709, 12.042], [-2.106, -1.526, 12.718], [-6.295, -6.502, 12.785], [-10.5, -4.659, 12.913], [-3.828, -6.516, 12.936], [-8.019, -1.494, 13.006], [-8.141, -8.212, 13.104], [-8.088, -4.827, 13.14], [-3.986, -3.123, 13.155], [-10.564, -8.157, 13.228], [-6.413, -3.16, 13.255], [-11.628, -8.158, 14.669], [-5.688, -4.793, 14.7], [-5.692, -8.165, 14.681], [-9.858, -6.494, 14.739], [-7.452, -3.118, 14.723], [-3.298, -4.824, 14.741], [-7.452, -6.51, 14.756], [-9.858, -3.114, 14.756], [-3.29, -1.483, 14.772], [-5.688, -1.445, 14.761], [-6.379, -6.482, 16.285], [-2.223, -1.459, 16.299], [-10.567, -4.811, 16.295], [-10.562, -8.145, 16.319], [-6.395, -3.136, 16.325], [-3.954, -6.495, 16.272], [-8.129, -8.144, 16.308], [-8.122, -4.81, 16.281], [-8.13, -1.464, 16.283], [-3.959, -3.146, 16.308], [-9.876, -6.475, 17.884], [-5.701, -4.803, 17.885], [-9.876, -3.141, 17.882], [-5.7, -1.461, 17.893], [-5.701, -8.147, 17.878], [-7.435, -6.479, 17.893], [-3.26, -4.82, 17.889], [-7.434, -3.137, 17.888], [-3.26, -1.472, 17.901], [-11.611, -8.149, 17.884], [-3.958, -6.477, 19.466], [-8.138, -4.806, 19.465], [-3.959, -3.142, 19.467], [-8.136, -1.464, 19.466], [-8.135, -8.145, 19.473], [-6.398, -6.473, 19.473], [-10.576, -4.804, 19.474], [-6.401, -3.134, 19.475], [-2.224, -1.463, 19.474], [-10.573, -8.14, 19.474], [-9.876, -6.471, 21.056], [-5.704, -4.805, 21.064], [-9.882, -3.138, 21.059], [-5.701, -1.469, 21.051], [-5.703, -8.143, 21.06], [-7.434, -6.475, 21.041], [-3.266, -4.812, 21.056], [-7.437, -3.137, 21.041], [-3.264, -1.472, 21.044], [-11.612, -8.145, 21.044]]}}], "notes_on_the_results": {"notes": ["in cells 1, 2 and 3 the two interfaces together are rich in the semiconductor's anions, as the search could choose among a face's endings and add atoms; a real contact with fewer to draw on could have another barrier", "the search could add or remove atoms at the chemical potentials given, as if from a reservoir, and the interface energy includes what that gained; had the two crystals been their only source, with pure elements left over, the same cells would give 2.58 J/m², or less if those elements reacted in turn"]}, "run_times": ["structure search with the learned potential PET-MAD, 8 runs (120 to 235 atoms): 602 to 1,066 s each on 16 vCPUs (AMD EPYC, Intel Xeon).", "r²SCAN relaxation in our DFT code, 3 runs (153 to 200 atoms): 337 to 431 s each on 16 vCPUs (AMD EPYC).", "r²SCAN single point in our DFT code (195 atoms): 644 s on 60 vCPUs (Intel Xeon).", "r²SCAN single point in our DFT code (200 atoms): 189 s on 60 vCPUs (Intel Xeon).", "r²SCAN single point in our DFT code (153 atoms): 206 s on 16 vCPUs (AMD EPYC)."]}